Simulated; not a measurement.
{"formula": "Ba0.5Ca0.5Al4", "space_group": "I4/mmm", "property": "random alloy", "of": {"alloy": "Ba1-xCaxAl4", "x": 0.5}, "method": {"name": "r²SCAN on a special quasirandom cell of 80 atoms, at 0 K and without the entropy of mixing", "program": "The DFT code, and icet 4.0 for the arrangement", "known_error": "We have no test on such alloys, and in our tests on eight alloys of two metals, the mixing energy missed the measured or fitted one by 17 meV per atom on average, and by 48 in Cu–Au."}, "notes": ["Neither end member was found to have moments, and the cell was calculated without spin.", "The distances are means over each shared site's 16 nearest atoms.", "The formation energy is relative to bcc Ba, fcc Ca and fcc Al."], "values": {"mixing_energy_meV_per_atom": 6.8, "interaction_parameter_eV_per_shared_site": 0.137, "formation_energy_eV_per_atom": -0.242, "density_g_per_cm3": 2.93, "volume_Å3_per_atom": 22.32, "volume_above_vegards_law_percent": 0.0, "mean_nearest_neighbour_distances_Å": {"Ba–Al": 3.52, "Ca–Al": 3.48}}, "structure": {"cell": {"a": 4.456, "c": 11.242}, "sites": [[{"Ba": 0.5, "Ca": 0.5}, "2a", 0, 0, 0], ["Al", "4d", 0, 0.5, 0.25], ["Al", "4e", 0, 0, 0.3833]], "relaxed_in": "r²SCAN", "starting_structure": "one between the relaxed BaAl4 and CaAl4, both begun in the structure of BaAl4, which is a calculated one from the Materials Project"}, "ground_state": {"method": "r²SCAN", "program": "dft", "energy_above_hull_meV_per_atom": 7}, "notes_on_the_results": {"notes": ["The mixing energy takes the end members on the cell's own k-points, and would be 6.4 meV per atom with them on their usual meshes. In our tests on small cells of metals, the k-points left errors of up to 4 meV per atom in the mixing energy.", "The structure is the supercell's average, in BaAl4's symmetry, and the atoms lie up to 0.11 Å from its sites. A learned potential took the relaxation's first steps, and DFT finished it."]}, "run_times": {"this_property": ["r²SCAN single point, 4 runs (5 atoms): from 4 s (256 k-points, light settings) to 9 s (256 k-points, spin-polarised, light settings) on 4 vCPUs, summing to 25 s.", "r²SCAN relaxation (5 atoms, 400 k-points, 5 steps): 9 s on 4 vCPUs (Intel Xeon 6975P-C).", "r²SCAN single point with band energies, 3 runs (5 atoms, 400 k-points): from 5 s (bands at 153 k-points) to 8 s (bands at 73 k-points) on 4 vCPUs, summing to 18 s.", "r²SCAN single point with band energies (5 atoms, 400 k-points, bands at 548 k-points): 9 s on 16 vCPUs (Intel Xeon).", "The learned potential PET-MAD, first guess at the structure, which DFT may not use (5 atoms): 10 s on 4 vCPUs (AMD EPYC).", "r²SCAN single point, 4 runs (5 atoms): from 5 s (288 k-points, light settings) to 7 s (288 k-points, spin-polarised, light settings) on 4 vCPUs (AMD EPYC), summing to 26 s.", "r²SCAN single point, 3 runs: from 11 s (5 atoms, 960 k-points) to 1.8 min (80 atoms, 60 k-points) on 16 vCPUs (AMD EPYC), summing to 2.2 min.", "r²SCAN relaxation, 2 runs (5 atoms, 5 steps): 7 s (400 k-points) and 11 s (864 k-points) on 4 vCPUs (AMD EPYC).", "r²SCAN relaxation (80 atoms, 3×3×3 k-mesh, 5 steps): 63 s on 16 vCPUs (AMD EPYC).", "r²SCAN single point with band energies, 3 runs (5 atoms, 512 k-points): from 6 s (bands at 51 k-points) to 11 s (bands at 184 k-points) on 4 vCPUs (AMD EPYC), summing to 24 s.", "r²SCAN single point with band energies (5 atoms, 512 k-points, bands at 626 k-points): 7 s on 16 vCPUs (AMD EPYC).", "The learned potential PET-MAD, relaxations of the shaken end members, with the choice of their supercell, 2 runs: 36 s (80 atoms) and 51 s (125 atoms) on 4 vCPUs (AMD EPYC).", "HSE06 single point with band energies, 2 runs (5 atoms, 147 k-points, bands at 7 k-points): 8 s each on 16 vCPUs (AMD EPYC).", "icet and the learned potential PET-MAD, search for a special quasirandom structure, and its relaxation to start DFT from (80 atoms): 40 s on 4 vCPUs (AMD EPYC).", "Together these used 77 vCPU-minutes.", "Its runs, timed or not, include those on its pure end members."]}}